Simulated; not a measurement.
{"formula": "Y2NiPtGa4", "space_group": "Amm2", "property": "optical response and colour of a metal", "method": {"name": "r²SCAN", "program": "dft", "known_error": "In our tests on 21 metals, its reflectance near 633 nm missed the measured one by 4 percentage points in the median, but by 19 to 28 in copper, TiN and AuAl₂, and in an earlier test by 38 in VN."}, "notes": ["The spectrum is that of independent particles, without local fields or spin–orbit coupling. The free electrons' damping isn't calculated, but taken as 0.1 eV. The transitions between bands are smeared by 0.1 eV, and their lifetimes, which would smooth peaks and dips, are left out.", "A reflectance is a flat surface's at normal incidence, and the colour is that of its mirror reflection in daylight. They and ε are means over polarisations. The film is free-standing and has that mean ε, and the sunlight is AM1.5G. The sphere is far smaller than the wavelength, and a value for a range is a mean over photon energy.", "The lowest plasmon is taken as the first energy at which ε₁ rises through zero with an ε₂ under 2, or under 5 if that zero is sharp. The strongest peak of energy loss can lie far higher. Over 8 eV ε₁ often grazes zero, so the plasmon can be many eV wide, and another zero could have counted. Its energy hasn't been tested against measurement."], "structure": {"cell": {"a": 6.637, "b": 4.238, "c": 10.105}, "sites": [["Y", "2a", 0, 0, 0], ["Y", "2b", 0.5, 0, 0.1576], ["Ni", "2a", 0, 0, 0.2841], ["Pt", "2b", 0.5, 0, 0.8712], ["Ga", "4c", 0.1886, 0, 0.7134], ["Ga", "4c", 0.2953, 0, 0.4384]], "relaxed_in": "r²SCAN", "starting_structure": "a calculated one from the Open Quantum Materials Database"}, "values": {"unscreened_plasma_energy_of_free_electrons_eV": 3.99, "least_unscreened_plasma_energy_over_polarisations_eV": 3.14, "polarisation_of_plasmon_and_onset": "along b", "lowest_plasmon_eV": 14.23, "interband_onset_eV": null, "reflectance_percent": {"450 nm": 48, "550 nm": 53, "633 nm": 56, "650 nm": 56}, "permittivity_at_633_nm": {"ε1": -0.98, "ε2": 23}, "interband_ε2": {"0.5 eV": 38, "0.75 eV": 25, "1 eV": 20, "1.25 eV": 20, "1.5 eV": 26, "2 eV": 21, "3 eV": 13, "5 eV": 10}, "plasmonic_quality_−ε1/ε2_at_633_nm": 0.04, "colour_CIELAB": {"L*": 78, "a*": 1, "b*": 5, "C*": 5}, "sunlight_absorbed_by_an_opaque_piece_percent": 45, "daylight_through_a_10_nm_film_percent": 24, "width_of_hyperbolic_range_eV": 0.0, "absorption_of_a_small_sphere_in_water_um2_per_um3": {"400 to 700 nm": 15, "700 to 1350 nm": 5.4}, "mean_interband_ε2_from_800_to_2500_nm": 25}, "ground_state": {"method": "r²SCAN", "program": "dft", "energy_above_hull_meV_per_atom": 19, "magnetic_order": "none"}, "notes_on_the_results": {"notes": ["The free electrons' plasma energy is 3.99 eV (3.1 along a, 4.8 along b and 3.8 along c). The plasmon is given for light polarised along b, where the crystal conducts best. That polarisation's ε₁ first rises through zero at 1.33 eV, but with an ε₂ of 12 that is too damped to count as a plasmon. The lowest zero that is sharp, or has little loss, is the plasmon at 14.23 eV.", "Up to 8 eV, the mean ε₂ of the transitions between bands has a local peak of 26 at 1.5 eV. For light polarised along b, the ε₂ of the transitions between bands is already over 1 at 0.3 eV, the lowest energy that is looked at, so no onset is given. A clear window, in which it stays under 1 just above the plasmon, is looked for only where the plasmon lies under 5 eV.", "At 633 nm, by axis, ε is −3.9 + 25i along a, 1.1 + 17i along b and −0.11 + 27i along c. Depending on the polarisation, it reflects 60% along a, 50% along b and 59% along c, a contrast of 11 points by the unrounded values.", "The absorption of a small sphere of it in water has no strong, clear peak between 0.5 and 5 eV, but rises to 53 μm² per μm³ by 5 eV. The sphere's plasmon needs ε₁ near −3.5 and a small ε₂.", "From 2.42 eV to 4.84 eV, ε₁ is negative for one polarisation and positive for another, and that is the widest of several such stretches. But to count as hyperbolic it has to be larger in size than ε₂ in both, and no such range is 0.05 eV wide. Within that stretch it comes nearest at 4.24 eV, where ε is −1.8 + 12i along a, 4.8 + 12i along b and −2.5 + 9.0i along c."]}, "run_times": {"this_property": ["r²SCAN single point with independent-particle optics (8 atoms, 480 k-points, 240-point k-mesh for the optics, 119 bands, k·p interpolation between the k-points): 1.7 min on 4 vCPUs (AMD EPYC)."]}}